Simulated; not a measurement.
{"formula": "Ag2Sc2HfS6", "space_group": "P-31m", "property": "dielectric response", "method": {"name": "r²SCAN perturbation theory, at 0 K", "program": "dft"}, "notes": ["In our tests on crystals that have gaps under 1.5 eV and no Pb or Bi, the electronic permittivity was up to 40% off.", "The indices and the reflectance, at normal incidence, hold well below the gap and above the vibrations, and the polarisability is by Clausius and Mossotti's relation. A single permittivity is a mean over directions, and the single index and the reflectance follow from the mean electronic permittivity. The principal indices are listed lowest first, and the birefringence is their spread.", "Tensors have x along a and y in the plane of a and b, and a Born tensor is that of the atom at its site's listed position, with a row for each direction of the field.", "The listed frequencies are harmonic, at Γ and transverse, with each degenerate set given once. Stability away from Γ wasn't calculated.", "The values leave out spin–orbit coupling.", "The remaining notes are on the crystal's structure and ground state.", "r²SCAN puts Cu's and Ag's filled d levels too high, so such a compound's gap is typically 0.6 to 1.1 eV too narrow, and can close."], "caution": "Some of these results are doubtful; see the notes after them.", "values": {"static_permittivity": 23.1, "electronic_permittivity": 8.51, "ionic_permittivity": 14.6, "refractive_index": 2.92, "principal_refractive_indices": [2.82, 2.965, 2.965], "birefringence": 0.146, "reflectance_below_the_gap": 0.24, "electronic_polarisability_Å3_per_formula_unit": 38.5, "static_permittivity_tensor": [[28.6, 0, 0], [0, 28.6, 0], [0, 0, 12.2]], "electronic_permittivity_tensor": [[8.79, 0, 0], [0, 8.79, 0], [0, 0, 7.95]], "born_charges_e": [{"site": "Ag", "mean": 1.46, "tensor": [[1.44, 0, 0], [0, 1.44, 0], [0, 0, 1.5]]}, {"site": "Sc", "mean": 3.71, "tensor": [[4.33, 0, 0], [0, 4.33, 0], [0, 0, 2.48]]}, {"site": "Hf", "mean": 5.68, "tensor": [[6.57, 0, 0], [0, 6.57, 0], [0, 0, 3.91]]}, {"site": "S", "mean": -2.67, "tensor": [[-3.14, 0, 0.57], [0, -2.89, 0], [0.43, 0, -1.98]]}], "infrared_active_frequencies_cm-1": [43, 85, 110, 139, 222, 231, 256, 274, 322], "permittivity_that_each_adds": [2.53, 0.02, 0.64, 3.9, 6.36, 0.41, 0.06, 0.01, 0.7], "other_optical_frequencies_cm-1": [46, 76, 151, 196, 227, 264, 270, 283, 283, 295, 340], "highest_polar_longitudinal_frequency_cm-1": 365}, "structure": {"cell": {"a": 6.383, "c": 6.392}, "sites": [["Ag", "2c", "1/3", "2/3", 0], ["Sc", "2d", "1/3", "2/3", 0.5], ["Hf", "1b", 0, 0, 0.5], ["S", "6k", 0.3284, 0, 0.2735]], "relaxed_in": "r²SCAN", "starting_structure": "a calculated one from the Alexandria database"}, "ground_state": {"method": "r²SCAN", "program": "dft", "energy_above_hull_meV_per_atom": 20, "magnetic_order": "none"}, "notes_on_the_results": {"notes": ["The k-mesh may be coarse for the vibrations. It wasn't refined further, since a small error in their forces would change the static permittivity by under 4%.", "Of the 14.6 that the ions add to the mean permittivity, 6.36 comes from the vibration at 222 cm⁻¹ (kinetic energy 53% S and 46% Sc), 3.90 from that at 139 cm⁻¹ (57% Hf and 35% S) and 2.53 from that at 43 cm⁻¹ (68% Ag, 12% S and 11% Hf). The polar vibrations' mean frequency, weighted by what each adds and taken over inverse squares, is 90 cm⁻¹.", "The lowest optical vibration's kinetic energy is 68% Ag, 12% S and 11% Hf, and the highest one's 100% S.", "The structure's symmetry forbids piezoelectricity.", "The remaining notes are on the crystal's structure and ground state.", "The crystal's relaxation began in space group C2/m with 11 atoms in the primitive cell, and ended within 0.03 Å of the higher symmetry of space group P-31m."], "on_the_method": {"known_error": "In our tests against measurements, in r²SCAN, electronic permittivities over 5, in transition metals' compounds, were typically 16% too high (12 crystals), and static ones from 20 to 40 were 16% off (20, mostly measured at room temperature)."}}, "run_times": {"this_property": ["r²SCAN DFPT Γ-point phonons, permittivity and Born charges with their ground state (11 atoms, 72 k-points, 7×7×7 k-mesh for the density and further k-points of its own for the field's response): 1.8 min on 16 vCPUs (AMD EPYC)."]}}